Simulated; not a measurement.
{"formula": "Ca4Nb2O9", "space_group": "P2_1/c", "property": "point defect", "of": {"defect": "N on O's site", "site": ["O", "4e", 0.479, 0.2133, 0.2175]}, "method": {"name": "r²SCAN supercell at one k-point, searched from several starting structures in PBEsol, relaxed in VASP, given its energies by single points in our DFT code, corrected for its size, and set against HSE06's band edges", "program": "VASP 6.6.1 for the supercells' structures, with our DFT code for their energies, our DFT code for the band edges and the permittivity, and pydefect 0.10.1 for the correction", "known_error": "Twenty-four acceptors' levels were 0.26 eV from measured ones on average, and mostly too deep; formation energies were 0.5 eV off for Schottky and Frenkel pairs, nearly all in halides, and a like calculation of neutral oxygen vacancies was 0.8 eV off. All those tests but the oxygen vacancies' had VASP's energies for the supercells, and not our DFT code's. The cells weren't relaxed again in our DFT code, which would usually change the energies only slightly. A capture's relaxation and emission peak are more sensitive to that."}, "notes": ["No charge more positive than +3 was calculated, though it may reach one, so a level may be missing, and the formation energy too high. Only the nearest neighbours are listed, so longer bonds may be left out. In such a compound of Nb, HSE06's gap may be too wide as well as too narrow, and the levels' depths err with it. The edges' error also passes into the formation energies of charged states, and of those with a shallow or localised carrier.", "The remaining notes are on the crystal's structure and ground state.", "In a wide-gap oxide of Ti, V, Nb, Ta, Mo or W, the gap in r²SCAN is typically 0 to 15% below the measured edge of absorption, by our tests."], "values": {"host_band_gap_eV": 4.95, "stable_charges": null, "transition_levels": [{"charges": "+3/+2", "above_valence_band_eV": null, "below_conduction_band_eV": null}, {"charges": "+2/-1", "above_valence_band_eV": null, "below_conduction_band_eV": null}], "formation_energy_with_fermi_level_at_valence_band_top_eV": {"+3": null, "+2": -2.17, "+1": null, "0": 2.38, "-1": 4.5}, "formation_energy_with_fermi_level_in_mid_gap_eV": 2.02, "growth_for_these_energies": {"favours_the_defect": "most", "chemical_potentials_from_elements_at_0_K_eV": {"N": -1.03, "O": -3.93}, "in_equilibrium_with": ["N₂ gas at 1000 K and 1 bar", "solid CaO from the Materials Project", "solid NbN from the Materials Project"]}, "unpaired_electrons": {"+3": null, "+2": 1, "-1": 0}, "capture_of_a_carrier": {"charge_before": 0, "captures": "electron", "zero_phonon_line_eV": 2.83, "relaxation_energy_eV": 1.32, "mean_phonon_energy_meV": 58, "huang_rhys_factor": null, "classical_barrier_to_nonradiative_capture_eV": null, "emission_peak_if_radiative_eV": 1.51, "emission_width_at_300_K_eV": 0.73}}, "structure": {"cell": {"a": 9.82, "b": 5.522, "c": 17.049, "beta": 123.98}, "sites": [["Ca", "2a", 0, 0, 0], ["Ca", "2d", 0.5, 0, 0.5], ["Ca", "4e", 0.0449, 0.0204, 0.3917], ["Ca", "4e", 0.2865, 0.5022, 0.7705], ["Ca", "4e", 0.3776, 0.0165, 0.0738], ["Nb", "4e", 0.1768, 0.5103, 0.3371], ["Nb", "4e", 0.3301, 0.5082, 0.1621], ["O", "4e", 0.0474, 0.7005, 0.7502], ["O", "4e", 0.1244, 0.616, 0.4246], ["O", "4e", 0.1714, 0.1699, 0.5515], ["O", "4e", 0.1995, 0.7019, 0.6291], ["O", "4e", 0.2232, 0.0926, 0.7342], ["O", "4e", 0.2636, 0.2096, 0.4026], ["O", "4e", 0.3798, 0.6778, 0.3989], ["O", "4e", 0.4435, 0.6183, 0.1066], ["O", "4e", 0.479, 0.2133, 0.2175]], "relaxed_in": "r²SCAN", "starting_structure": "a calculated one from the Materials Project"}, "ground_state": {"method": "r²SCAN", "program": "our DFT code", "energy_above_hull_meV_per_atom": 0, "magnetic_order": "none"}, "notes_on_the_results": {"notes": ["Charges from +3 to −1 were calculated, in a supercell of 120 atoms whose images lie 11.0 Å apart. There, at one mean-value k-point, away from Γ, VASP relaxed 15 defect structures with PBEsol, and then, with r²SCAN, the best at each charge that the defect held. A relaxation stops, often at its first step in the second functional, once it is predicted to gain under 4 meV more in the first or 8 meV in the second, and that gain is counted. One that runs out of steps may have up to 50 meV left. The size correction (after Kumagai and Oba) uses a static permittivity of 21 to 51 by axis. Of three sites it is on the one that is lowest at a charge of −1, by 0.08 and 0.17 eV in PBEsol. Its other charges were started only there, and on another site its levels may differ. Of the nine sites that O has, only three were calculated.", "Aligned by the mean electrostatic potential, HSE06's valence-band top lies 0.73 eV below r²SCAN's, and its conduction-band bottom 0.36 eV above r²SCAN's, whose gap is 3.86 eV with the supercell's settings. Unless it is said below, a deep level stays put while those edges move, so its depth changes by that edge's shift.", "The formation energies and levels are from single points in our DFT code with r²SCAN, at the same k-point, on the structures that VASP relaxed: the perfect cell's and the defect's at charges of +3, +2, +1, 0 and −1. The elements' energies are our DFT code's too, as the chemical potentials are. The structures, the spins, the orbitals that decide which states count and the relaxation that follows a capture are VASP's. So are r²SCAN's own gap and band edges above, and the energy by which the perfect crystal traps a carrier, which therefore compares only roughly with the energies here.", "At a charge of −1, it has 2 Nb at 1.98 to 2.04 Å and 1 Ca at 2.41 Å, where O had 2 Nb at 2.03 to 2.17 Å and 1 Ca at 2.33 Å. At a charge of +2, with one unpaired electron and 60% of the atoms' spin on one N, it has 1 O at 1.38 Å and 1 Nb at 2.16 Å, where O had 2 Nb at 2.03 to 2.17 Å and 1 Ca at 2.33 Å (of which 1 Ca is now 3.00 Å away and 1 Nb is now 2.32 Å away), and lies 0.7 Å off the site, and one O atom has moved 0.7 Å towards the defect's site. At a charge of +3, it has 2 O at 1.45 to 1.48 Å and 1 Nb at 2.08 Å, where O had 2 Nb at 2.03 to 2.17 Å and 1 Ca at 2.33 Å (of which 1 Ca is now 3.45 Å away and 1 Nb is now 2.49 Å away), and lies 1.0 Å off the site, and one O atom has moved 0.7 Å towards the defect's site.", "At a charge of 0 the defect can capture an electron from the conduction-band bottom, which frees 2.83 eV. The atoms then move, by 2.8 amu^½ Å in mass-weighted distance, and give 1.32 eV to phonons, so the emission peaks at 1.51 eV. Of that relaxation, 0.34 eV is the correction for the cell's size, mostly for the ions' polarisation beyond it. The motion and its forces are only those within the cell. By the forces that set off that motion, the phonons' mean energy is 58 meV. That makes the band 0.65 eV wide at half its height in the cold, and 0.73 eV at 300 K. The classical barrier to capture and the Huang–Rhys factor are too sensitive to the small forces that were left on the initial structure to be given. Any error in HSE06's gap passes into these energies. This capture is at the level (0/−1), 2.12 eV above the valence-band top and 2.83 eV below the conduction-band bottom. That isn't among the levels above, since the state at a charge of 0 didn't come out stable. In that state, with one unpaired electron and 62% of the atoms' spin on one N, it has 2 Nb at 2.11 to 2.15 Å, 1 Ca at 2.48 Å and 1 O at 2.51 Å, where O had 2 Nb at 2.03 to 2.17 Å, 1 Ca at 2.33 Å and 1 O at 2.70 Å. Stiff modes rule the phonons' mean energy, so a Huang–Rhys factor made from it would be a lower bound. The electron is taken from its band's edge, though by this method it first traps itself in this crystal, by 0.40 eV, which would lower the zero-phonon line by as much. In our tests in GaN, this method's emission peaks were 0.15 to 0.9 eV too low.", "N₂ and O₂ are taken as no richer than at 1000 K and 1 bar, and all else is at 0 K. With the Fermi level near enough to the valence-band top, or less than 0.45 eV below the conduction-band bottom, its energy is below zero, so it would form until it had pushed the Fermi level back.", "With two or more holes, this defect may have a lower structure than the search found, since the atoms around it can then bond or move in more ways than were tried. So the values that this is likeliest to change aren't given, and the others are for the structures that were found."]}, "run_times": {"this_property": ["Our DFT code, r²SCAN single point (60 atoms, 16 k-points): 16 s on 16 vCPUs (AMD EPYC).", "Our DFT code, r²SCAN single point, 6 runs (120 atoms, 1 k-point): from 76 s to 4.0 min (spin-polarised) on 4 vCPUs (Intel Xeon), summing to 14 min.", "Our DFT code, HSE06 single point with band energies (60 atoms, 8 k-points, bands at 4 k-points): 5.8 min on 32 vCPUs (AMD EPYC).", "Our DFT code, r²SCAN single point with band energies (60 atoms, 30 k-points, bands at 4 k-points): 19 s on 16 vCPUs (AMD EPYC).", "Our DFT code, r²SCAN DFPT Γ-point phonons, permittivity and Born charges with their ground state (60 atoms, 16 k-points, further k-points of its own for the field's response): 6.7 min on 16 vCPUs (AMD EPYC).", "pydefect, finite-size charge corrections, 18 runs: 2 to 4 s each on 4 vCPUs (AMD EPYC), summing to 55 s.", "Its runs, timed or not, include those on the perfect crystal, and any on an element, but not those behind its hull of competing phases."]}}